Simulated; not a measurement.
{"formula": "BaSe", "space_group": "Fm-3m", "property": "an insulator's quasiparticle gap, as photoemission measures it", "method": {"name": "G₀W₀, starting from the crystal as relaxed in r²SCAN+rVV10", "program": "dft", "settings": {"start": "r²SCAN"}, "as_run": ["G₀W₀ from r²SCAN, by the DFT code, on the structure that r²SCAN+rVV10 relaxed in the DFT code, with the screening's full dependence on frequency and without spin–orbit coupling or phonons."], "by_quantity": ["band gap, least direct gap: G₀W₀ from r²SCAN"], "in_general": "One step of many-body perturbation theory corrects a starting functional's band edges for screened exchange and correlation. Excitons, phonons and spin–orbit coupling, which usually lower absorption edges, are left out. Started from r²SCAN it averaged 0.1 eV above 24 simple solids' measured gaps, and started from HSE06 0.3, scattering by 0.2. From r²SCAN, shallow filled d levels left gaps too narrow, by 1.4 eV in CuCl and 0.5 in ZnO, probably partly because our basis is incomplete. The DFT code calculates the quasiparticle levels. Our own scripts extrapolate them in plane waves and k-points, interpolate the corrections onto the crystal's denser bands, and for heavy atoms may estimate spin–orbit coupling from its effect in r²SCAN."}, "notes": ["G₀W₀ from r²SCAN, by the DFT code, on the structure that r²SCAN+rVV10 relaxed in the DFT code, with the screening's full dependence on frequency and without spin–orbit coupling or phonons."], "values": {"band_gap_by_G₀W₀_from_r²SCAN_in_eV": 3.59, "least_direct_gap_by_G₀W₀_from_r²SCAN_in_eV": 3.8, "excess_of_the_least_direct_gap_over_the_band_gap_by_G₀W₀_from_r²SCAN_in_eV": 0.22}, "structure": {"cell": {"a": 6.608}, "sites": [["Ba", "4a", 0, 0, 0], ["Se", "4b", 0.5, 0.5, 0.5]], "relaxed_in": "r²SCAN+rVV10", "starting_structure": "a measured one from the Crystallography Open Database"}, "notes_on_the_results": {"notes": ["Band gap by G₀W₀: 3.59 eV, indirect, from Γ to X. The least direct gap is 3.80 eV, at X.", "In r²SCAN without rVV10, G₀W₀'s two edge states lie 2.36 eV apart. With bare exact exchange in place of r²SCAN's exchange and correlation they would lie 8.5 eV apart, so screening takes back 4.9 eV. The quasiparticles' weights Z are 0.78 at the top and 0.82 at the bottom.", "Convergence: 64 k-points, with the screening and the empty bands cut off at 100 eV, give an unconverged 3.26 eV. Extrapolating the mesh, from 27 and 64 points, changes that by +0.05 eV. Extrapolating the basis, by runs with harder PAW files and cutoffs of up to 400 eV on a coarser mesh, and by a remainder that is fitted to higher cutoffs in small cells, changes it by +0.28 eV. The numerical error is about ±0.07 eV, mostly from the basis.", "Spin–orbit coupling narrows r²SCAN's gap by 0.13 eV, and with its effect on each edge G₀W₀ would give about 3.46 eV."], "on_the_method": {"caveats": ["The numerical error is about ±0.07 eV, mostly from the basis."], "uncertainty_of_the_calculation": {"band gap": "0.07 eV"}}}, "run_times": {"this_calculation": ["G₀W₀@r²SCAN quasiparticle energies with their ground state, 6 runs (2 atoms): from 2 s (2×2×2 k-mesh, 177 bands, 100 eV screening cutoff) to 2.8 min (2×2×2 k-mesh, 1,324 bands, 400 eV screening cutoff) on 4 vCPUs (Intel Xeon), summing to 3.8 min.", "r²SCAN+rVV10 single point with band energies (2 atoms, 5×5×5 k-mesh, bands at 7 k-points): 2 s on 4 vCPUs (Intel Xeon).", "r²SCAN single point, 2 runs (2 atoms): 1 s (5×5×5 k-mesh) and 1 s (8×8×8 k-mesh) on 4 vCPUs (Intel Xeon).", "r²SCAN single point with band energies, 3 runs (2 atoms, 5×5×5 k-mesh): from 1 s (bands at 47 k-points) to 1 s (bands at 11 k-points) on 4 vCPUs (Intel Xeon), summing to 3 s.", "r²SCAN+SOC single point with band energies (2 atoms, 5×5×5 k-mesh, with a search for the band edges over many further k-points): 25 s on 4 vCPUs (Intel Xeon).", "Together these used 17 vCPU-minutes."]}}